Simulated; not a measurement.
{"formula": "LaPt2Cu", "space_group": "R-3m", "property": "electric field gradients and quadrupole couplings", "method": {"name": "r²SCAN", "program": "dft", "known_error": "These runs use's own PAW data, which differ from the ground state's."}, "notes": ["The gradients are for atoms at rest. Vzz is the tensor's principal value of largest size. A coupling is the size of eQVzz/h, for the isotope's tabulated quadrupole moment Q (Stone, IAEA, INDC(NDS)-0833, 2021).", "Spin–orbit coupling is left out, which can move the gradients at and beside Pt. In our tests it moved some heavy elements' by next to nothing, and Bi's in Bi₂Se₃ by over half.", "We haven't compared a gradient at Pt with measurement, so the known error doesn't cover it."], "caution": "Some of these results are doubtful; see the notes after them.", "values": {"sites": {"La": {"Vzz_1e21_V_per_m2": -12.1, "asymmetry": 0.0, "isotope": "139La", "quadrupole_coupling_size_MHz": 60.1, "highest_NQR_line_MHz": 12.9}, "Pt": {"Vzz_1e21_V_per_m2": 25.7, "asymmetry": 0.0, "Vzz_axis": "along c"}, "Cu": {"Vzz_1e21_V_per_m2": 4.74, "asymmetry": 0.0, "isotope": "63Cu", "quadrupole_coupling_size_MHz": 25.2, "highest_NQR_line_MHz": 12.6}}}, "structure": {"cell": {"a": 4.361, "c": 14.733}, "sites": [["La", "3a", 0, 0, 0], ["Pt", "6c", 0, 0, 0.206], ["Cu", "3b", 0, 0, 0.5]], "relaxed_in": "r²SCAN", "starting_structure": "a calculated one from the Alexandria database"}, "ground_state": {"method": "r²SCAN", "program": "dft", "energy_above_hull_meV_per_atom": 101, "magnetic_order": "none"}, "notes_on_the_results": {"notes": ["By Löwdin's projections in the DFT code, Pt's d orbitals hold 9.12 electrons, and dxy + dx²−y² − (dxz + dyz)/2 − dz² is −0.06, with z along the axis of Vzz. These counts move charge from anions to cations, so they compare only between sites with like neighbours, and to about 0.03 electron. A positive imbalance makes Vzz more positive, but uneven p orbitals, which aren't counted, often outweigh it.", "The gradient at Pt is what is left of large parts that cancel.", "At La and Cu, a coarser mesh of k-points may change the gradient by up to a quarter, or by 0.04 × 10²¹ V/m² where it is small.", "The remaining notes are on the crystal's structure and ground state.", "Another structure of this formula, one from Alexandria in space group R-3m too but with its atoms arranged differently, lies 75 meV per atom below the crystal."]}, "run_times": {"this_property": ["r²SCAN single point with electric field gradients (4 atoms, 16,000 k-points): 1.8 min on 4 vCPUs (Intel Xeon).", "r²SCAN single point with electric field gradients on a coarser k-mesh as a check (4 atoms, 5,400 k-points): 71 s on 4 vCPUs (Intel Xeon).", "r²SCAN single point (4 atoms, 2,700 k-points): 29 s on 4 vCPUs (Intel Xeon).", "Together these used 14 vCPU-minutes."]}}